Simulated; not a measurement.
{"formula": "C8H9CuF8N4Sb", "space_group": "P4/nmm", "property": "orbital make-up of the electronic states", "method": {"name": "r²SCAN+rVV10, with Löwdin's projections of the states", "program": "our DFT code", "known_error": "In our tests on 61 crystals, our DFT code and VASP agreed within 0.05 eV on a centre and 1 point on a share nine times in ten, but another choice of orbitals often changes a share by 10 to 60% of itself, and typically moves a centre by 0.1 eV, or by 0.3 for an early metal's d and 0.7 for a metal's p."}, "notes": ["Our DFT code projects the states on free atoms' orbitals, made orthogonal by Löwdin's method, and our own script averages over energy, so counts and shares are approximate.", "A shell's centre is the mean energy of the middle 80% of its filled states, over all its element's atoms, and its marks are the means around their 10% and 90% points. Its count includes its share of the bonds, so a formally empty shell has one too.", "What a shell has below the lowest energy that is counted, as in the 2s bands of N, O and F, is left out, so its count can be short.", "Energies are from the valence-band top, and states are counted down to −12 eV, or −17 for Sb 5s. A shell may have gaps between its marks, so its centre is a mean and needn't be a level. Weight in a distant band can pull a mark far out, and the centre too.", "The shares of the highest filled and the lowest empty state are means over any states that are degenerate with them. Those within 0.3 eV can differ, since a flatter band nearby can outweigh that state.", "The rest of the states lies in shells that aren't named, such as most elements' outer s, or in no orbital, as between the atoms. Most metals' empty p shells aren't projected on, so their neighbours' counts and shares take in part of that weight.", "These states are calculated without spin–orbit coupling, which would split Sb 5p.", "The remaining notes are on the crystal's structure and ground state.", "Without a U, the gap in r²SCAN+rVV10 of a compound with moments on an open d shell can be several times too narrow.", "r²SCAN+rVV10 can choose the wrong magnetic order, or give one to a crystal that really has none."], "values": {"filled_shells": {"Cu 3d": {"electrons_per_atom": 9.3, "centre_eV": -2.15, "lower_mark_eV": -4.7, "upper_mark_eV": -0.6}, "Sb 5s": {"electrons_per_atom": 0.6, "centre_eV": -9.91, "lower_mark_eV": -10.0, "upper_mark_eV": -9.8}, "Sb 5p": {"electrons_per_atom": 0.8, "centre_eV": -6.76, "lower_mark_eV": -7.0, "upper_mark_eV": -5.6}, "C 2p": {"electrons_per_atom": 2.4, "centre_eV": -5.51, "lower_mark_eV": -8.8, "upper_mark_eV": -1.9}, "N 2p": {"electrons_per_atom": 3.2, "centre_eV": -5.25, "lower_mark_eV": -8.7, "upper_mark_eV": -2.4}, "H 1s": {"electrons_per_atom": 0.6, "centre_eV": -6.47, "lower_mark_eV": -8.8, "upper_mark_eV": -4.0}, "F 2p": {"electrons_per_atom": 5.6, "centre_eV": -4.47, "lower_mark_eV": -7.0, "upper_mark_eV": -3.1}}, "shares_within_0.3_eV_of_the_valence_band_top_percent": {"Cu 3d": 45, "N 2p": 29, "C 2p": 6, "F 2p": 6, "H 1s": 3, "the rest": 11}, "shares_within_0.3_eV_of_the_conduction_band_bottom_percent": {"Cu 3d": 57, "N 2p": 25, "C 2p": 4, "H 1s": 2, "the rest": 12}, "shares_of_the_highest_filled_state_percent": {"Cu 3d": 56, "N 2p": 16, "F 2p": 13, "C 2p": 4, "H 1s": 2, "the rest": 8}, "shares_of_the_lowest_empty_state_percent": {"Cu 3d": 58, "N 2p": 24, "C 2p": 3, "H 1s": 3, "the rest": 12}}, "structure": {"origin_choice": 2, "cell": {"a": 9.603, "c": 6.79}, "sites": [["Cu", "2a", 0.75, 0.25, 0], ["Sb", "2c", 0.25, 0.25, 0.4369], ["C", "16k", 0.0326, 0.5694, 0.1649], ["N", "8g", 0.1013, 0.8987, 0], ["H", "2b", 0.75, 0.25, 0.5], ["H", "16k", 0.0607, 0.6248, 0.2976], ["F", "2c", 0.25, 0.25, 0.1586], ["F", "2c", 0.25, 0.25, 0.7157], ["F", "4f", 0.75, 0.25, 0.3333], ["F", "8i", 0.25, 0.0523, 0.4391]], "relaxed_in": "r²SCAN+rVV10", "starting_structure": "a measured one from the Crystallography Open Database"}, "ground_state": {"method": "r²SCAN+rVV10", "program": "our DFT code", "energy_above_hull_meV_per_atom": 200, "magnetic_order": "antiferromagnetic"}, "run_times": {"this_property": ["Our DFT code, r²SCAN+rVV10 single point with density of states (62 atoms, 36 k-points, 288-point k-mesh for the density of states, spin-polarised): 5.0 min on 16 vCPUs (AMD EPYC)."]}}